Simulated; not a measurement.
{"formula": "IrPt2Au", "space_group": "R-3m", "property": "optical response and colour of a metal", "method": {"name": "r²SCAN", "program": "dft", "known_error": "In our tests on 21 metals, its reflectance near 633 nm missed the measured one by 4 percentage points in the median, but by 19 to 28 in copper, TiN and AuAl₂, and in an earlier test by 38 in VN."}, "notes": ["The spectrum is that of independent particles, without local fields or spin–orbit coupling. The free electrons' damping isn't calculated, but taken as 0.1 eV. The transitions between bands are smeared by 0.1 eV, and their lifetimes, which would smooth peaks and dips, are left out.", "A reflectance is a flat surface's at normal incidence, and the colour is that of its mirror reflection in daylight. They and ε are means over polarisations. The film is free-standing and has that mean ε, and the sunlight is AM1.5G. The sphere is far smaller than the wavelength, and a value for a range is a mean over photon energy.", "r²SCAN puts the filled d bands of Au too high, so any transitions from them begin too low, in a true metal by some tenths of an eV.", "The lowest plasmon is taken as the first energy at which ε₁ rises through zero with an ε₂ under 2, or under 5 if that zero is sharp."], "structure": {"cell": {"a": 2.793, "c": 27.58}, "sites": [["Ir", "3a", 0, 0, 0], ["Pt", "6c", 0, 0, 0.2539], ["Au", "3b", 0, 0, 0.5]], "relaxed_in": "r²SCAN", "starting_structure": "a calculated one from the Alexandria database"}, "values": {"unscreened_plasma_energy_of_free_electrons_eV": 6.07, "least_unscreened_plasma_energy_over_polarisations_eV": 4.99, "polarisation_of_plasmon_and_onset": "across c", "lowest_plasmon_eV": null, "interband_onset_eV": null, "reflectance_percent": {"450 nm": 68, "550 nm": 72, "633 nm": 74, "650 nm": 74}, "permittivity_at_633_nm": {"ε1": -20, "ε2": 26}, "interband_ε2": {"0.5 eV": 167, "0.75 eV": 119, "1 eV": 75, "1.25 eV": 41, "1.5 eV": 32, "2 eV": 24, "3 eV": 13, "5 eV": 4.8}, "plasmonic_quality_−ε1/ε2_at_633_nm": 0.79, "colour_CIELAB": {"L*": 88, "a*": 0, "b*": 4, "C*": 4}, "sunlight_absorbed_by_an_opaque_piece_percent": 23, "daylight_through_a_10_nm_film_percent": 17, "width_of_hyperbolic_range_eV": 0.0, "absorption_of_a_small_sphere_in_water_um2_per_um3": {"400 to 700 nm": 12, "700 to 1350 nm": 2.2}, "mean_interband_ε2_from_800_to_2500_nm": 80}, "ground_state": {"method": "r²SCAN", "program": "dft", "energy_above_hull_meV_per_atom": 84, "magnetic_order": "none"}, "notes_on_the_results": {"notes": ["The free electrons' plasma energy is 6.07 eV (6.5 across c and 5.0 along c). The plasmon is given for light polarised across c, where the crystal conducts best. That polarisation's ε₁ first rises through zero at 6.49 eV, but with an ε₂ of 4.0 that is too damped to count as a plasmon. With such a loss a zero counts only if its width is under a fifth of its energy, and this one's width is 4.26 eV. That polarisation has no plasmon up to 24 eV.", "For light polarised across c, the ε₂ of the transitions between bands is already over 1 at 0.3 eV, the lowest energy that is looked at, so no onset is given.", "The absorption of a small sphere of it in water has no strong, clear peak between 0.5 and 5 eV, but rises to 111 μm² per μm³ by 5 eV. The sphere's plasmon needs ε₁ near −3.5 and a small ε₂.", "From 6.50 eV to 6.58 eV, ε₁ is negative for one polarisation and positive for another. But to count as hyperbolic it has to be larger in size than ε₂ in both, and no such range is 0.05 eV wide. Within that stretch it comes nearest at 6.55 eV, where ε is 0.10 + 4.0i across c and −0.09 + 4.0i along c."]}, "run_times": {"this_property": ["r²SCAN single point with independent-particle optics (4 atoms, 1,024 k-points, 73 bands, k·p interpolation between the k-points): 95 s on 4 vCPUs (Intel Xeon)."]}}